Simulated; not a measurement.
{"series": "Loss of NMe2 from Ge(NMe2)ₙ(OH)₄₋ₙ as a radical, in the gas", "what_changes": "the number of NMe2 ligands, n", "about": "These values are gathered from the members' own records, and the series may have further members that aren't given here. A pair of members is compared in the methods that have both. The methods disagree on it if two put it in opposite orders, each by more than any stated margin, and it's otherwise too close to tell if one is within that margin. Signs are counted likewise. A percentage is null where the mean size is within the margin. Agreement between methods doesn't show that they're right.", "quantities": [{"quantity": "the reaction's enthalpy at 298 K, in kJ/mol", "methods_and_checks": ["Single points, in Gaussian bases, on PBE0-D3(BJ) structures, with shared vibrational and spin–orbit terms. CCSD(T) is in a triple-zeta basis, with MP2's correction to quadruple zeta. A member may never have been made. The check that follows covers only the members that are marked as within it. On 36 measured main-group bond enthalpies (nearly all to H, halogens or alkyls, and none of them to Ga or In), ωB97M-V is off by a mean of 10 kJ/mol (3.1%), and passes the marks that were set beforehand."], "members": [{"member": "Ge(NMe2)(OH)3", "ωB97M-V": 313.9, "PBE0-D3(BJ)": 300.6, "r²SCAN-D4": 282.9, "ωB97M(2)": 327.1, "CCSD(T)": 333.2}, {"member": "Ge(NMe2)2(OH)2", "ωB97M-V": 304.4, "PBE0-D3(BJ)": 287.0, "r²SCAN-D4": 264.3, "ωB97M(2)": 316.0, "CCSD(T)": 320.4}, {"member": "Ge(NMe2)3(OH)", "ωB97M-V": 306.4, "PBE0-D3(BJ)": 286.4, "r²SCAN-D4": 261.4, "ωB97M(2)": 316.7, "CCSD(T)": 319.9}, {"member": "Ge(NMe2)4", "ωB97M-V": 305.3, "PBE0-D3(BJ)": 283.3, "r²SCAN-D4": 257.6, "ωB97M(2)": 313.8, "CCSD(T)": 316.0}], "agreement": {"margin": 4.0, "all methods": {"on_each_member's_sign": {"agree": 4, "disagree": 0}, "on_each_pair's_order": {"agree": 3, "disagree": 0, "too_close_to_tell": 3}}, "PBE0-D3(BJ) against ωB97M-V": {"on_each_member's_sign": {"agree": 4, "disagree": 0}, "on_each_pair's_order": {"agree": 3, "disagree": 0, "too_close_to_tell": 3}, "mean_difference": -18.2, "mean_absolute_difference_as_percent_of_the_mean_size": 5.9, "mean_absolute_difference_in_changes_between_members_as_percent_of_their_mean_size": 97.0}, "r²SCAN-D4 against ωB97M-V": {"on_each_member's_sign": {"agree": 4, "disagree": 0}, "on_each_pair's_order": {"agree": 3, "disagree": 0, "too_close_to_tell": 3}, "mean_difference": -40.9, "mean_absolute_difference_as_percent_of_the_mean_size": 13.3, "mean_absolute_difference_in_changes_between_members_as_percent_of_their_mean_size": 185.8}, "ωB97M(2) against ωB97M-V": {"on_each_member's_sign": {"agree": 4, "disagree": 0}, "on_each_pair's_order": {"agree": 3, "disagree": 0, "too_close_to_tell": 3}, "mean_difference": 10.9, "mean_absolute_difference_as_percent_of_the_mean_size": 3.5, "mean_absolute_difference_in_changes_between_members_as_percent_of_their_mean_size": 52.0}, "CCSD(T) against ωB97M-V": {"on_each_member's_sign": {"agree": 4, "disagree": 0}, "on_each_pair's_order": {"agree": 3, "disagree": 0, "too_close_to_tell": 3}, "mean_difference": 14.9, "mean_absolute_difference_as_percent_of_the_mean_size": 4.8, "mean_absolute_difference_in_changes_between_members_as_percent_of_their_mean_size": 95.6}}}, {"quantity": "the length of the bond that breaks, in Å", "methods_and_checks": ["Relaxed in PBE0-D3(BJ), in the DFT code. On 33 measured gas-phase bond lengths, PBE0-D3(BJ) is off by a mean of 0.009 Å (0.5%), and passes the marks that were set beforehand."], "members": [{"member": "Ge(NMe2)(OH)3", "PBE0-D3(BJ)": 1.796}, {"member": "Ge(NMe2)2(OH)2", "PBE0-D3(BJ)": 1.799}, {"member": "Ge(NMe2)3(OH)", "PBE0-D3(BJ)": 1.829}, {"member": "Ge(NMe2)4", "PBE0-D3(BJ)": 1.831}]}]}